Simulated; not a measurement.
{"fragment": "CH3C(CH2)NCHCHN", "formula": "C5H7N2", "face": "NiAl(100)", "about": "Part of a network of reactions for the thermal atomic layer deposition of NiAl on itself. The slab was cut from the crystal at rev-vdW-DF2's lattice (a = 2.881 Å), and is 8.6 Å thick, with its lowest 57% of atoms held and Al outermost. In rev-vdW-DF2 its surface energy is 26% above that of the lowest face that was tried, (110), at chemical potentials midway between those of the film's equilibria with its two neighbouring solids. In rev-vdW-DF2's tests of this slab with Cl, CO and an adatom, a finer k-mesh than the energies' moved an energy of adsorption by up to 0.02 eV (1.4%), a wider cell (where the site was the same) by 0.007 eV (0.4%), and more held layers by 0.03 eV (1.9%), where the percentages are of those energies' mean size.", "method": "Plane-wave PAW DFT. rev-vdW-DF2 made the structures and vibrations, from starts that learned potentials proposed, and r²SCAN+rVV10, optB88-vdW and RPBE are single points on those structures. optB88-vdW is close kin to rev-vdW-DF2, so their agreement shows little, and RPBE has no dispersion, so it binds large fragments too weakly. A star marks what is adsorbed. Each fragment is alone in its cell on a clean face, where a film that grows is crowded and rough. Energies are electronic, with no zero-point energy unless they say so. The slab is Al48Ni36, with its lowest 48 atoms held, in a cell of 1.00 nm² by 27.5 Å, with a dipole correction. Its k-mesh is 2×2 shifted for structures and 3×3 shifted for energies, which are extrapolated from a Gaussian smearing of 0.2 eV. Each energy had a search for lower electronic states. rev-vdW-DF2's also tested for a magnet, and the other methods have spin only where it found one. Free molecules and solids were relaxed in rev-vdW-DF2 too, in cells and meshes of their own, and each method has one cutoff for them and the slab. Atoms count as bonded within 1.22 times the sum of their covalent radii plus 0.1 Å, and hollows of different stacking aren't told apart. Wavenumbers are with the slab held still, so by the reduced mass the stretch of a bond to one of its atoms is too low, by up to about half where that atom is much the lighter.", "search": "The learned potential PET-MAD relaxed 112 starts, which were made by docking it at random sites. It then tried 96 changes to the lowest. Another learned potential relaxed 144 more starts. DFT relaxed 5 of the proposed structures.", "known_errors": ["Against 9 binding energies of H, O and small molecules on Ru, Rh and Ir, derived from measurements, the mean absolute error was 0.33 eV (29% of the mean size) in rev-vdW-DF2, 0.49 (43%) in r²SCAN+rVV10, 0.33 (29%) in optB88-vdW and 0.29 (25%) in RPBE. In rev-vdW-DF2, all of them were too strong. RPBE's error is mostly that of NH₃ and two alkanes, which it binds too weakly or not at all. In rev-vdW-DF2, 7 differences between them of over 0.2 eV (0.61 on average) were 25% off, and 100% had the right sign. So rev-vdW-DF2 missed our pass mark (0.2 eV and 25%, with differences under 50% off and 85% right in sign). Trends between faces are barely tested. No measured case had a halogen, a precursor or a large ligand, or was on Mo or a compound.", "A random 75 early fragments were searched again, about three times as hard and from another seed. In rev-vdW-DF2 that found a state over 0.1 eV lower (3% of a mean formation energy) in 6 of them, by at most 0.8 eV. The larger ones among them had had about 50 to 65 starts on PET-MAD, where later ones have 112."], "first_starts_that_became_something_else_on_PET-MAD": {"cyclo[C(CH2)(CH3)NCHCHN]*": 2, "cyclo[C(CH3)CH2CH(N)CHN]*": 2, "CH3C(CH2)NCHCN* + H*": 1}, "formation_energy_eV": {"reaction": "5 CH4(g) + 2 NH3(g) → CH3C(CH2)NCHCHN* + 9.5 H2(g)", "rev-vdW-DF2": 3.15, "r²SCAN+rVV10": 3.88, "optB88-vdW": 2.83, "RPBE": 5.5, "range": "2.67 eV, 70% of their mean size (1.05 eV without RPBE)", "signs": "agree"}, "in_rev-vdW-DF2": {"bonded": "C to 1 Al (×2); N to 2 Al (×2)", "bonds_to_the_slab_Å": {"C1–Al(s)": [2.02], "C4–Al(s)": [2.12], "N9–Al(s)": [1.95, 2.08], "N14–Al(s)": [1.86, 1.88]}, "own_bonds_Å": {"C1–C4": 1.53, "C4–C5": 1.53, "C4–N9": 1.55, "N9–C10": 1.43, "C10–C12": 1.35, "C12–N14": 1.39}, "bader_charge_e": -3.66, "bader_charges_e": {"C1": -0.64, "C4": -0.31, "C5": 0.02, "N9": -1.51, "C10": 0.24, "C12": 0.37, "N14": -1.81}, "work_function_eV": {"clean": 4.22, "with_it": 4.05}, "largest_move_of_a_slab_atom_Å": 0.24, "poses_and_their_eV_above_it_on_the_structures_mesh": [["C to 1 Al (×2); N to 2 Al (×2)", 0.0], ["C to 1 Al; N to 1 Al; N to 2 Al", 0.13], ["C to 1 Al (×3); N to 1 Al; N to 2 Al", 0.14], ["C to 1 Al (×3); N to 1 Al; N to 2 Al", 0.21], ["C to 1 Al (×2); N to 1 Al; N to 2 Al", 0.25]], "structure_Å": "C1 0.00 0.00 1.97; H2 -0.71 0.70 2.44; H3 0.08 -0.88 2.64; C4 1.35 0.69 1.77; C5 1.82 1.53 2.96; H6 1.15 2.38 3.08; H7 1.82 0.97 3.91; H8 2.84 1.93 2.80; N9 2.40 -0.40 1.42; C10 2.96 -1.08 2.55; H11 2.44 -0.97 3.50; C12 4.05 -1.89 2.49; H13 4.35 -2.38 3.42; N14 4.77 -2.19 1.34; Al(s) -0.66 -0.40 0.10; Al(s) 1.05 1.91 0.06; Al(s) 3.39 0.39 -0.07; Al(s) 1.82 -1.78 -0.02; Al(s) 5.78 -1.25 0.08; Al(s) 4.30 -3.51 0.08"}, "run_times": ["a search for a fragment's poses with the learned potential PET-MAD (98 atoms): 874 s on 16 vCPUs (AMD EPYC).", "relaxations with a learned potential, and not DFT (98 atoms): 39 s on one shared H100.", "rev-vdW-DF2 relaxation of a slab, 6 runs (84 to 98 atoms): 53 to 544 s each on 16 vCPUs (AMD EPYC, Intel Xeon).", "rev-vdW-DF2 single point on a slab, with a search for lower electronic states, 3 runs (84 to 98 atoms): 37 to 286 s each on 16 vCPUs (AMD EPYC, Intel Xeon).", "r²SCAN+rVV10 single point on a slab, with a search for lower electronic states, 2 runs (84 to 98 atoms): 130 to 265 s each on 16 vCPUs (AMD EPYC, Intel Xeon).", "optB88-vdW single point on a slab, with a search for lower electronic states, 2 runs (84 to 98 atoms): 66 to 73 s each on 16 vCPUs (Intel Xeon).", "RPBE single point on a slab, with a search for lower electronic states, 2 runs (84 to 98 atoms): 41 to 44 s each on 16 vCPUs (AMD EPYC, Intel Xeon).", "rev-vdW-DF2 force constants of an adsorbate by finite differences in the DFT code, 3 runs (98 atoms): 301 to 741 s each on 16 vCPUs (AMD EPYC)."]}